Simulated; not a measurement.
{"formula": "Sr2TcO3N", "space_group": "Cmcm", "property": "relaxed structure and formation energy", "method": {"name": "r²SCAN", "program": "dft", "known_error": "On oxides and halides in our tests, it missed measured formation enthalpies by 0.07 eV per atom and volumes by 1% on average. Its competing phases and elements may have used any of our builds. Put on one zero, their energies agreed within 0.13 meV per atom in nine of ten, but about one magnetic run in fifty ended in another state."}, "notes": ["A learned potential took the relaxation's first steps, and DFT finished it. No distortion of lower symmetry was looked for, except any that an order of spins or orbitals brings, so the crystal may be unstable against one.", "The hull is built from a list of measured and predicted phases of these elements, in the same method. Most of those were relaxed by a learned potential and then loosely by DFT, which in a few left the potential's cell as it was.", "In our tests the cohesive energies of 22 transition metals missed by 0.4 eV per atom on average, and a compound carries its elements' errors in proportion.", "The density takes Tc's mass number as 98.", "A label such as O1 counts that element's sites, in the structure's order.", "The formation energy is relative to fcc Sr (ferromagnetic in r²SCAN, unlike the real metal; the moments lower that metal by about 8 meV per Sr atom), hcp Tc, O₂ molecules and N₂ molecules.", "Our list of phases has no other structure of this formula, so none was compared.", "Technetium has no stable isotope, so this crystal is radioactive.", "Its gap is called direct or indirect in the zone of the magnetic cell, which is twice as large as the crystal's primitive cell and folds its bands.", "r²SCAN can choose the wrong magnetic order, or give one to a crystal that really has none."], "caution": "Some of these results are doubtful; see the notes after them.", "values": {"formation_energy_eV_per_atom": -2.202, "energy_above_hull_meV_per_atom": 0, "cohesive_energy_eV_per_atom": 5.51, "band_gap_eV": 0.17, "gap_is_direct": false, "least_direct_gap_eV": 0.23, "density_g_per_cm3": 5.76, "volume_Å3_per_atom": 13.81, "magnetic_order": "antiferromagnetic", "kind_of_order_is_decided_in_this_method": true, "net_moment_μB_per_formula_unit": 0.0, "dimensions_of_bonding": 3, "is_polar": false, "nearest_neighbours_Å": {"Tc–N": 1.83, "Tc–O": 2.06, "Sr–O": 2.46}, "neighbours": {"Sr": "7 O at 2.46 to 2.89 Å and 2 N at 2.76 Å", "Tc": "2 N at 1.83 Å (97° apart) and 4 O (2 at 2.06 and 2 at 2.07 Å) [TcN₂O₄ octahedron, angles 83 to 97°]", "O1": "2 Tc at 2.06 Å (180° apart) and 4 Sr at 2.64 Å", "O2": "1 Tc at 2.07 Å and 5 Sr at 2.46 to 2.89 Å", "N": "2 Tc at 1.83 Å (180° apart) and 4 Sr at 2.76 Å"}, "shortest_distances_of_other_pairs_Å": {"Sr–Tc": 3.3, "Tc–Tc": 3.67, "Sr–Sr": 3.72}, "lowest_mixture_of_other_formulas": [{"formula": "Sr2TcO4", "space_group": "I4/mmm", "share_of_atoms": 0.6, "formation_energy_eV_per_atom": -2.622, "structure_is_from": "the Materials Project"}, {"formula": "SrTc2N4", "space_group": "Cmm2", "share_of_atoms": 0.2, "formation_energy_eV_per_atom": -0.584, "structure_is_from": "our own calculations"}, {"formula": "SrO", "space_group": "Fm-3m", "share_of_atoms": 0.171, "formation_energy_eV_per_atom": -2.976, "structure_is_from": "the Materials Project"}, {"formula": "N2", "space_group": "Pa-3", "share_of_atoms": 0.029, "formation_energy_eV_per_atom": -0.016, "structure_is_from": "the Materials Project"}], "energy_above_that_mixture_meV_per_atom": -1}, "structure": {"cell": {"a": 12.795, "b": 5.509, "c": 5.484}, "sites": [["Sr", "8g", 0.1468, 0.2286, 0.25], ["Tc", "4c", 0, 0.7209, 0.25], ["O", "4a", 0, 0, 0], ["O", "8g", 0.1615, 0.7524, 0.25], ["N", "4b", 0, 0.5, 0]], "relaxed_in": "r²SCAN", "before_relaxation": {"source": "a guess, made by putting other elements into another crystal's structure, and relaxing or resizing it with learned potentials", "space_group": "Cmcm", "cell": {"a": 12.992, "b": 5.485, "c": 5.454}, "sites": [["Sr", "8g", 0.1486, 0.2253, 0.25], ["Tc", "4c", 0, 0.7211, 0.25], ["O", "4a", 0, 0, 0], ["O", "8g", 0.1626, 0.7526, 0.25], ["N", "4b", 0, 0.5, 0]]}}, "notes_on_the_results": {"notes": ["Through its 7 O and 2 N, Sr shares faces with 5 Sr and 4 Tc, edges with 4 Sr, and corners with 8 Sr and 1 Tc. Through its 4 O and 2 N, Tc shares faces with 8 Sr, and corners with 2 Sr and 4 Tc (Tc–N/O–Tc 180°).", "The relaxed crystal is itself among the listed phases, one built by analogy with a form of Sr₂TaO₃N.", "In its magnetic order, a distortion strains the crystal by up to 0.6%, which is averaged out in the structure that is given.", "Without a U, the gap in r²SCAN of a compound with moments on an open d shell can be several times too narrow."]}, "run_times": {"relaxation_and_ground_state": ["The learned potential PET-MAD, first guess at the structure, which DFT may not use (14 atoms): 14 s on 4 vCPUs (Intel Xeon).", "r²SCAN single point, 2 runs (14 atoms): 13 s (75 k-points, spin-polarised) and 20 s (200 k-points, light settings) on 4 vCPUs.", "r²SCAN single point, 18 runs (spin-polarised): from 6 s (14 atoms, 200 k-points, light settings) to 82 s (28 atoms, 288 k-points) on 16 vCPUs, summing to 5.6 min.", "r²SCAN relaxation, 4 runs (spin-polarised): from 14 s (14 atoms, 200 k-points, 6 steps) to 71 s (28 atoms, 120 k-points, 6 steps) on 16 vCPUs, summing to 2.5 min.", "r²SCAN single point with band energies, 3 runs (28 atoms, 288 k-points, spin-polarised): from 59 s (bands at 68 k-points) to 82 s (bands at 197 k-points) on 16 vCPUs (AMD EPYC), summing to 3.4 min.", "Together these used 3.1 vCPU-hours."]}}